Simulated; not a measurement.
{"formula": "La4PS3", "space_group": "Pm-3m", "property": "optical response and colour of a metal", "method": {"name": "r²SCAN+rVV10", "program": "dft", "known_error": "In our tests on 21 metals, its reflectance near 633 nm missed the measured one by 4 percentage points in the median, but by 19 to 28 in copper, TiN and AuAl₂, and in an earlier test by 38 in VN."}, "notes": ["The spectrum is that of independent particles, without local fields or spin–orbit coupling. The free electrons' damping isn't calculated, but taken as 0.1 eV. The transitions between bands are smeared by 0.1 eV, and their lifetimes, which would smooth peaks and dips, are left out.", "A reflectance is a flat surface's at normal incidence, and the colour is that of its mirror reflection in daylight. They and ε are means over polarisations. The film is free-standing and has that mean ε, and the sunlight is AM1.5G. The sphere is far smaller than the wavelength, and a value for a range is a mean over photon energy. The dip is the lowest clear local minimum from 390 to 750 nm, and its place is only rough.", "r²SCAN+rVV10 misplaces the f levels of La, so the transitions from or to them are unreliable.", "The lowest plasmon is taken as the first energy at which ε₁ rises through zero with an ε₂ under 2, or under 5 if that zero is sharp. The strongest peak of energy loss can lie far higher."], "structure": {"cell": {"a": 5.911}, "sites": [["La", "1a", 0, 0, 0], ["La", "3c", 0, 0.5, 0.5], ["P", "1b", 0.5, 0.5, 0.5], ["S", "3d", 0.5, 0, 0]], "relaxed_in": "r²SCAN+rVV10", "starting_structure": "a calculated one from the Alexandria database"}, "values": {"unscreened_plasma_energy_of_free_electrons_eV": 4.86, "lowest_plasmon_eV": 1.91, "interband_onset_eV": null, "width_of_clear_window_above_plasmon_eV": 0.0, "reflectance_percent": {"450 nm": 21, "550 nm": 13, "633 nm": 14, "650 nm": 19}, "permittivity_at_633_nm": {"ε1": 0.48, "ε2": 1.9}, "dip_in_reflectance": {"wavelength_nm": 600, "reflectance_percent": 11}, "interband_ε2": {"0.5 eV": 9.3, "0.75 eV": 2.1, "1 eV": 1.3, "1.25 eV": 1.2, "1.5 eV": 0.99, "2 eV": 1.6, "3 eV": 3.4, "5 eV": 4.8}, "colour_CIELAB": {"L*": 44, "a*": 3, "b*": -14, "C*": 14}, "sunlight_absorbed_by_an_opaque_piece_percent": 48, "daylight_through_a_10_nm_film_percent": 76, "absorption_of_a_small_sphere_in_water_um2_per_um3": {"400 to 700 nm": 19, "700 to 1350 nm": 30}, "mean_interband_ε2_from_800_to_2500_nm": 2.1}, "ground_state": {"method": "r²SCAN+rVV10", "program": "dft", "energy_above_hull_meV_per_atom": 0, "magnetic_order": "none"}, "notes_on_the_results": {"notes": ["With the transitions between bands, the lowest plasmon lies at 1.91 eV, where the mean ε₁ rises through zero and ε₂, with the free electrons' part, is 1.8.", "Up to 8 eV, the mean ε₂ of the transitions between bands has local peaks of 4.2 at 2.8 eV, 5.3 at 4.4 eV and 8.7 at 6.4 eV. It is already over 1 at 0.3 eV, the lowest energy that is looked at, so no onset is given. It is over 1 at the plasmon, so no clear window, in which it would stay under 1, opens there.", "Between 0.5 and 5 eV, a small sphere of it in water absorbs with its most prominent peak at 1.60 eV, where its cross-section for each volume is 105 μm² per μm³ and ε is −3.5 + 1.6i. The sphere's plasmon needs ε₁ near −3.5 and a small ε₂."]}, "run_times": {"this_property": ["r²SCAN+rVV10 single point with independent-particle optics (8 atoms, 500 k-points, 142 bands, k·p interpolation between the k-points): 49 s on 4 vCPUs (AMD EPYC)."]}}